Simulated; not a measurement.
{"formula": "RbScSnI6", "space_group": "P312", "property": "relaxed structure and formation energy", "method": {"name": "r²SCAN+rVV10", "program": "our DFT code"}, "notes": ["A learned potential took the relaxation's first steps, and DFT finished it. No distortion of lower symmetry was looked for, except any that an order of spins or orbitals brings, so the crystal may be unstable against one.", "The values with spin–orbit coupling rest on a further run, with no atom moved. All the others leave it out. In our tests on six compounds, our DFT code and VASP differed by 0.01 eV per atom on average in the coupling's effect on the formation energy.", "The hull is built from a list of measured and predicted phases of these elements, in the same method. Most of those were relaxed by a learned potential and then loosely by DFT, which in a few left the potential's cell as it was.", "In our tests the cohesive energies of 22 transition metals missed by 0.4 eV per atom on average, and a compound carries its elements' errors in proportion.", "Our list of phases has no other structure of this formula, so none was compared.", "The gap of a halide in r²SCAN+rVV10 is typically 25 to 35% too narrow, by our tests.", "With spin–orbit coupling a gap in r²SCAN+rVV10 is usually too narrow, so it needn't be nearer the real one than the gap without."], "structure": {"cell": {"a": 7.866, "c": 7.511}, "sites": [["Rb", "1a", 0, 0, 0], ["Sc", "1d", "1/3", "2/3", 0.5], ["Sn", "1f", "2/3", "1/3", 0.5], ["I", "6l", 0.0246, 0.3833, 0.2721]], "relaxed_in": "r²SCAN+rVV10", "before_relaxation": {"source": "a calculated one from the Alexandria database", "space_group": "P312", "cell": {"a": 7.956, "c": 8.019}, "sites": [["Rb", "1a", 0, 0, 0], ["Sc", "1d", "1/3", "2/3", 0.5], ["Sn", "1f", "2/3", "1/3", 0.5], ["I", "6l", 0.0265, 0.3827, 0.2864]]}}, "values": {"formation_energy_eV_per_atom": -1.168, "energy_above_hull_meV_per_atom": 42, "cohesive_energy_eV_per_atom": 3.08, "band_gap_eV": 2.21, "gap_is_direct": false, "least_direct_gap_eV": 2.27, "density_g_per_cm3": 4.17, "volume_Å3_per_atom": 44.72, "magnetic_order": "none", "formation_energy_with_spin_orbit_eV_per_atom": -1.15, "band_gap_with_spin_orbit_eV": 2.06, "least_direct_gap_with_spin_orbit_eV": 2.12, "dimensions_of_bonding": 3, "is_polar": false, "nearest_neighbours_Å": {"Sc–I": 2.9, "Sn–I": 3.15, "Rb–I": 3.57}, "neighbours": {"Rb": "6 I at 3.57 Å [RbI₆ octahedron, angles 86 to 94°]", "Sc": "6 I at 2.90 Å [ScI₆ octahedron, angles 87 to 96°]", "Sn": "6 I at 3.15 Å [SnI₆ octahedron, angles 78 to 96°]", "I": "1 Sc at 2.90 Å, 1 Sn at 3.15 Å (Sc–I–Sn 97°) and 1 Rb at 3.57 Å"}, "lowest_mixture_of_other_formulas": [{"formula": "RbSnI3", "space_group": "Pnma", "share_of_atoms": 0.556, "formation_energy_eV_per_atom": -1.028, "structure_is_from": "the Materials Project"}, {"formula": "ScI3", "space_group": "R-3", "share_of_atoms": 0.444, "formation_energy_eV_per_atom": -1.437, "structure_is_by_analogy": true}], "energy_above_that_mixture_meV_per_atom": 42}, "notes_on_the_results": {"notes": ["Through its 6 I, Sc shares edges with 3 Sn. Through its 6 I, Sn shares edges with 3 Sc. That count leaves out Rb.", "The formation energy is relative to bcc Rb, hcp Sc (ferromagnetic in r²SCAN+rVV10, unlike the real metal; the moments lower that metal by about 40 meV per Sc atom), grey Sn and solid I₂.", "No moments survive from a start with parallel spins.", "The band gap is indirect, from a point near k = (0.62, −0.31, 0.28) to a point near k = (0.34, 0.3, 0.08). The least direct gap lies at a point near k = (0.44, −0.22, 0.28). Here k is in the reciprocal axes of the conventional cell."], "on_the_method": {"known_error": "On compounds with a large volume per atom in our tests, it missed measured formation enthalpies by 0.06 eV per atom and volumes by 1.7% on average. Its competing phases and elements may have used any of our builds. Put on one zero, their energies agreed within 0.13 meV per atom in nine of ten, but about one magnetic run in fifty ended in another state."}}, "run_times": {"relaxation_and_ground_state": ["The learned potential PET-MAD, first guess at the structure, which DFT may not use (9 atoms): 17 s on 4 vCPUs (AMD EPYC).", "Our DFT code, r²SCAN+rVV10 single point, 2 runs (9 atoms, 3×3×3 k-mesh): 15 s and 37 s (spin-polarised) on 4 vCPUs (Intel Xeon).", "Our DFT code, r²SCAN+rVV10 relaxation (9 atoms, 3×3×3 k-mesh, 7 steps): 60 s on 4 vCPUs (Intel Xeon).", "Our DFT code, r²SCAN+rVV10 relaxation (9 atoms, 5×5×5 k-mesh, 2 steps): 6 s on 16 vCPUs (Intel Xeon).", "Our DFT code, r²SCAN+rVV10 single point with band energies, 3 runs (9 atoms, 3×3×3 k-mesh): from 29 s (bands at 24 k-points) to 50 s (bands at 39 k-points) on 4 vCPUs (Intel Xeon), summing to 2.0 min.", "Our DFT code, r²SCAN+rVV10+SOC single point with band energies, 2 runs (9 atoms, 3×3×3 k-mesh): 14 s (with a search for the band edges over many further k-points) and 16 s (bands at 12 k-points) on 16 vCPUs (Intel Xeon).", "Together these used 26 vCPU-minutes."]}}